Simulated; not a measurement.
{"formula": "YNi4Ag", "space_group": "F-43m", "property": "magnetocrystalline anisotropy and orbital moments", "method": {"name": "r²SCAN with spin–orbit coupling, by second variation with a local stand-in for r²SCAN's exchange–correlation kernel in the spins' response", "program": "dft", "known_error": "We haven't tested its orbital moments against measurements."}, "notes": ["Orbital moments are means over a site's atoms, within atomic spheres, in second variation, and positive where parallel to the atom's spin.", "The finest k-mesh has 512 points, with 58 empty bands and a smearing of 0.1 eV."], "caution": "The crystal's structure or ground state is in some doubt; see the notes after the results.", "structure": {"cell": {"a": 6.927}, "sites": [["Y", "4a", 0, 0, 0], ["Ni", "16e", 0.6242, 0.6242, 0.6242], ["Ag", "4c", 0.25, 0.25, 0.25]], "relaxed_in": "r²SCAN", "starting_structure": "a calculated one from the Open Quantum Materials Database"}, "values": {"anisotropy_constant_MJ_per_m3": null, "spin_magnetisation_T": 0.19, "orbital_moments_μB": {"spins along a": {"Ni": 0.037}}}, "ground_state": {"method": "r²SCAN", "program": "dft", "energy_above_hull_meV_per_atom": 27, "magnetic_order": "ferromagnetic"}, "notes_on_the_results": {"notes": ["Spin–orbit coupling is added to the collinear state by second variation. In r²SCAN the spin moments within atomic spheres are Y −0.07, Ni 0.41 μB.", "The crystal and its order are cubic, so to second order in the coupling no direction is favoured. The fourth-order constant that is left isn't calculated. In a metal it is usually some hundredths of a MJ/m³, but can be much more where an atom has a large orbital moment.", "The remaining notes are on the crystal's structure and ground state.", "DFT often gives a metal weak moments that the real one lacks, so this one's may not be real."]}, "run_times": {"this_property": ["r²SCAN single point with force-theorem magnetic anisotropy (6 atoms, 8×8×8 k-mesh, spin-polarised): 36 s on 4 vCPUs (AMD EPYC)."]}}